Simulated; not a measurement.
{"property": "capture of carriers at a defect's level", "host": "monoclinic HfO₂", "formula": "HfO2", "space_group": "P2_1/c", "defect": "Mo on a site of Hf", "symbol": "Mo_Hf", "level": "(-2/-3)", "series": ["Capture at the levels of Mo_Hf in monoclinic HfO₂", "Capture at the (-2/-3) level of Mo_Hf in monoclinic HfO₂, alone and with a neighbouring defect", "Capture at the (-2/-3) level of defects on a site of Hf in monoclinic HfO₂", "Capture at the (-2/-3) level of Mo on a cation's site, in several hosts"], "method": "Every value is calculated by DFT, and not measured, in our plane-wave PAW DFT code. Each is under its method's name: the screened hybrid HSE06; DD-r²SCAN, which is r²SCAN with a share of 1/ε∞ = 0.22 of unscreened exact exchange; the middle-range hybrid HISS; or plain r²SCAN, whose gap is too narrow. The cell has 144 sites, on r²SCAN's lattice, with one mean-value k-point and smooth cutoffs centred on 510 eV (HSE06 and HISS) and 540 eV (DD-r²SCAN and r²SCAN). Each charge's start came from a search of many sites, shapes and spins in r²SCAN and HSE06. HSE06 relaxed those starts. To find two states that a downhill path joins, one charge's structure is then given the other charge and relaxed. Each method relaxed both states at those spins, and followed each along the line through the minima, with closed shells kept unpolarised. Lower electronic states were searched for at both minima's structures, and not at the other points. The points take a looser SCF tolerance than the default, which moved a test's energy by under 0.2 meV. Where the carrier leaves its orbital on the defect, the difference of the two curves is extended as a straight line. Levels have Kumagai and Oba's correction (Phys. Rev. B 89, 195205), and count from that method's own band edges. The ions beyond the cell are added, as a second vibration that a point charge displaces, to the relaxation energies, Huang–Rhys factors, light, barriers and cross-sections. Cross-sections follow Alkauskas, Yan and Van de Walle (Phys. Rev. B 90, 075202), on each method's anharmonic curves. All take HSE06's electron–phonon coupling with the bands within 26 meV of the edge, uncorrected for the cell's charge, and a point charge's Sommerfeld factor at HSE06's harmonic mean mass. That analysis is by our own code. There is no spin–orbit coupling, dispersion term, vibrational entropy or narrowing of the gap by vibrations.", "lab_check": {"result": "This kind missed most of the marks that were set before it was compared with measurements. Only its levels passed. The figures are HSE06's, mostly for Si, Ge and GaN, and no gate oxide or silicon nitride was checked.", "levels": "Passed in HSE06 and DD-r²SCAN, and missed in the other two. 55 of 57 were found, and missed by 0.13 eV on average (10% of the gap), and by up to 0.67. DD-r²SCAN's missed by 0.13, HISS's by 0.18 and r²SCAN's by 0.28. Differences within a host missed by 0.14 eV, which is 90% of their mean size, though those over 0.2 eV had the right sign in 93% of pairs. The only three in oxides (Ga₂O₃ and ZnO) were all about 0.4 eV too shallow (34 to 71% of their depth). HSE06's gaps of GaN and AlN are 8% too narrow, and the other hybrids' 5 to 16% too wide. Oxides' gaps may be further off.", "relaxation_energies": "Missed. 20 were too large by 0.17 eV on average (53% of the measured mean), as an offset and not a factor, and the other hybrids' were larger still. In GaN about 0.07 eV of that comes from how the measured ones are defined. Changes within a host were good to 28%, and those over 0.1 eV had the right sign in 96% of pairs. Ten phonon energies were 37% too low, largely as they leave out the ions beyond the cell.", "light": "Missed. All 16 energies were too low, by 0.45 eV on average (17%; DD-r²SCAN's missed by 12% and HISS's by 11%) and by up to 1.3 in ZnO, though changes over 0.2 eV within a host all had the right sign. Ten widths in GaN were within 11% on average, but their order was unreliable.", "cross_sections": "Missed badly. 30 of 44 got a value. The 16 that release under three times their relaxation energy were off by a median factor of 10, and by up to 10⁵. The other 14 were off by a median factor of about 6,000, and by up to 10¹⁰ or more, nearly all too low, as were all 7 at attractive centres.", "barriers": "Missed. The cross-sections' own had a value for only 11, which missed by 0.02 eV on average, or as much as their size. Of the 16 classical barriers on the curves, 8 were under 0.1 eV, and the rest were 0.12 to 2.3 eV. So a high barrier or a small cross-section here doesn't show that the real capture is slow."}, "known_error": "A random sample, of 69 levels of 25 defects, was repeated in HSE06 in a cell about twice as large, at one k-point. In gaps over 2 eV the levels moved by 0.3% of the gap on average, the relaxation energies by 1.5% of their mean and the barriers by 5% of theirs. In narrower gaps those were 1.3%, 7% and 27%, the last mostly in a few cases. Cross-sections typically moved under twofold, but at worst by over 10⁵ (in Ge). By the later, fuller set of those repeats, about one in nine distances between the minima, and one in seven Huang–Rhys factors, moved by 10% or more. Searching 26 crossings in all coordinates changed their barriers by about 20% of their mean, and lowered 5 by over 0.1 eV. In a small cell, VASP's HSE06 repeated 172 sums of the two relaxation energies to 0.3% of their mean in the wider gaps, and to 0.5% in the narrower. In one more it ended in another electronic state, and was 55% higher. A barrier that rests on an extended curve is rough. Searching 47 defects again, with three times the random moves, found a state that was over 0.1 eV lower at 5 of their 154 stable charges (3%), all in oxides.", "definitions": "Q is the mass-weighted distance along the straight line from the higher charge's minimum (x = 0) to the lower's (x = 1). A charge's relaxation energy is its energy at the other's structure above its own minimum. Its phonon energy is from the cell's curvature along Q about that minimum, and its Huang–Rhys factor counts the phonons in its relaxation. A barrier on the curves is the least classical energy at which the two states meet, with the carrier at its band's edge. Tunnelling or a crossing off the line can make a real activation energy far lower, and a repulsive centre's field adds to it. Marcus's is (released − λ)²/4λ, for the mean relaxation energy λ, where the two are within twofold. A capture is inverted if it releases more than the final charge's relaxation energy. Light's energies are vertical ones, between the level and that band's edge. They're given where they lie in the gap and both charges keep the carrier on the defect, and don't show that it glows. A width is at half height, for a Gaussian. It takes one vibration along the line for all those in the cell, and so is narrower than they would give wherever soft and stiff ones both take part. A cross-section is for direct capture by many phonons alone, into one final structure, and is the coefficient over √(3kT/m), with the density-of-states mass. It leaves out capture through excited or hydrogen-like states, other vibrations, Auger capture and light, so a real one can be far larger. The carrier is taken to be in its band, though many oxides trap holes by themselves. A host's atom between the sites, with an empty site beside it, has sometimes just swung aside by about 1 Å, with its bonds whole. A small v is a vacancy.", "notes_with_values_in_HSE06_unless_they_name_another_method": ["In this host HSE06 traps a hole with no defect, about 0.11 eV from its band's edge. So a defect binds one only by as much as its level is deeper than that.", "Some of these results are doubtful; see the notes after them."], "band_gap_eV": {"HSE06": 5.72, "DD-r²SCAN": 6.58, "HISS": 6.58, "r²SCAN": 4.59}, "level_above_valence_band_eV": {"HSE06": 5.63, "DD-r²SCAN": 6.27, "HISS": 6.63, "r²SCAN": 4.79}, "distance_between_the_minima_u½Å": {"HSE06": 4.78, "DD-r²SCAN": 4.89, "HISS": 5.07, "r²SCAN": 4.7}, "longest_move_of_an_atom_Å": {"HSE06": 0.4, "DD-r²SCAN": 0.4, "HISS": 0.39, "r²SCAN": 0.39}, "part_of_each_relaxation_energy_from_ions_beyond_the_cell_eV": 0.28, "states": [{"charge": -2, "net_spin_μB": 2, "structure_in_HSE06": "One Mo lies on a 7-fold site of Hf, with 7 O at 2.06 to 2.66 Å.", "relaxation_energy_eV": {"HSE06": 1.37, "DD-r²SCAN": 1.45, "HISS": 1.56, "r²SCAN": 1.28}, "phonon_energy_meV": {"HSE06": 23, "DD-r²SCAN": 24, "HISS": 24}, "Huang_Rhys_factor": {"HSE06": 50.0, "DD-r²SCAN": 52.0, "HISS": 56.0}}, {"charge": -3, "net_spin_μB": 1, "structure_in_HSE06": "One Mo lies 0.56 Å from a 7-fold site of Hf, with 5 O at 2.04 to 2.27 Å and 1 Hf at 2.75 Å.", "relaxation_is_a_rough_one_from_an_extended_curve_in": "HSE06, DD-r²SCAN and HISS", "relaxation_energy_eV": {"HSE06": 1.22, "DD-r²SCAN": 1.49, "HISS": 1.29}, "phonon_energy_meV": {"HSE06": 26, "DD-r²SCAN": 26, "HISS": 25}, "Huang_Rhys_factor": {"HSE06": 40.0, "DD-r²SCAN": 50.0, "HISS": 43.0}}], "electron_capture": {"reaction": "Mo_Hf(-2) + e⁻ → Mo_Hf(-3)", "centre": "repulsive", "energy_released_eV": {"HSE06": 0.08, "DD-r²SCAN": 0.31, "HISS": -0.05, "r²SCAN": -0.2}, "barrier_rests_on_an_extended_curve_in": "HSE06, DD-r²SCAN and HISS", "Marcus's_barrier_eV": {"HSE06": 0.28, "DD-r²SCAN": 0.23, "HISS": 0.38}, "absorbed_light_that_frees_the_carrier_eV": {"HSE06": 1.45, "DD-r²SCAN": 1.76, "HISS": 1.51, "r²SCAN": 1.08}, "direct_multiphonon_cross_section_at_300_K_cm²": {"HSE06": 1.3e-22, "DD-r²SCAN": 5.9e-22, "HISS": 2.4e-24}, "its_range_among_the_hybrids_in_decades": 2.4, "in_HSE06": {"coupling_eV_per_u½Å": 0.046, "coupling_taken_at": "Mo_Hf(-3)", "Sommerfeld_factor_at_300_K": 0.00016, "coefficient_at_300_K_cm³_per_s": 1.2e-15, "cross_section_cm²": {"150 K": "under 1e-24", "450 K": 1.2e-20}, "its_activation_energy_near_300_K_eV": 0.33}}, "hole_capture": {"reaction": "Mo_Hf(-3) + h⁺ → Mo_Hf(-2)", "centre": "attractive", "energy_released_eV": {"HSE06": 5.63, "DD-r²SCAN": 6.27, "HISS": 6.63, "r²SCAN": 4.79}, "barrier_rests_on_an_extended_curve_in": "DD-r²SCAN and HISS", "barrier_on_the_curves_eV": {"HSE06": "over 2.5", "DD-r²SCAN": "over 2.5", "HISS": "over 2.5"}, "Marcus's_barrier_eV": {"HSE06": "over 2.5", "DD-r²SCAN": "over 2.5", "HISS": "over 2.5"}, "emitted_light_eV": {"HSE06": 4.27, "DD-r²SCAN": 4.82, "HISS": 5.07, "r²SCAN": 3.51}, "its_width_at_0_K_eV": {"HSE06": 0.46, "HISS": 0.48}, "doubts_on_the_cross_section": "In HSE06 the capture releases over three times its relaxation energy, where one vibration gives far too little, and other routes usually take over. An attractive centre often captures much faster through its hydrogen-like states.", "direct_multiphonon_cross_section_at_300_K_cm²": {"HSE06": "under 1e-24", "DD-r²SCAN": "under 1e-24", "HISS": "under 1e-24"}, "in_HSE06": {"coupling_eV_per_u½Å": 0.022, "coupling_taken_at": "Mo_Hf(-3)", "Sommerfeld_factor_at_300_K": 45.0}}, "agreement_between_methods": {"the_level_lies": {"in the gap's upper half": "HSE06 and DD-r²SCAN", "outside the gap": "HISS and r²SCAN"}, "the_lower_barrier_on_the_curves_is": {"the electron's": "HSE06, DD-r²SCAN and HISS"}, "the_electron's_capture_is": {"not inverted": "HSE06, DD-r²SCAN and HISS"}, "the_hole's_capture_is": {"inverted": "HSE06, DD-r²SCAN and HISS"}, "range_of_λ_among_the_hybrids_as_percent_of_its_mean": 13}, "atoms_in_HSE06": {"orbital_that_takes_the_carrier": "By Löwdin's projections at x = 0.75 and one k-point, which can make like atoms differ, it has 64% on Mo1 (mostly d) and 16% on Hf2 (mostly d), and 1% on the half of the atoms that is furthest from the defect.", "bonds_and_near_distances_that_change_most_Å_from_-2_to_-3": ["Hf2–Mo1 3.221 → 2.746", "O6–Mo1 2.346 → 2.706", "O9–Hf2 2.242 → 2.405", "O7–Mo1 2.660 → 2.765", "O2–Mo1 2.102 → 2.202", "Hf2–O8 2.076 → 2.173"], "columns": "atom | place at x = 0, in Å from the defect's middle | move to x = 1, in Å | moments at x = 0 and 1, in μB | Bader charges likewise", "nearest_atoms": ["Mo1 | 0.00 0.00 0.00 | -0.04 0.15 0.28 | 1.76 0.97 | 1.60 1.25", "O1 | 0.77 0.67 1.79 | 0.34 0.21 0.01 | 0.06 0.04 | -1.33 -1.29", "O2 | 1.81 -1.07 0.04 | -0.03 0.00 0.03 | 0.04 0.01 | -1.32 -1.33", "O3 | 1.20 1.52 -0.99 | -0.04 0.04 0.07 | 0.02 0.01 | -1.33 -1.33", "O4 | -1.08 -1.65 0.96 | 0.01 0.01 -0.02 | 0.02 0.02 | -1.39 -1.39", "O5 | -1.76 1.20 0.84 | -0.19 0.07 -0.04 | 0.02 -0.01 | -1.41 -1.38", "O6 | -0.67 -1.46 -1.71 | -0.03 -0.05 -0.03 | 0.03 0.00 | -1.39 -1.38", "O7 | -1.25 1.17 -2.04 | 0.01 -0.03 0.03 | 0.04 0.02 | -1.39 -1.39", "Hf1 | 2.48 -0.44 1.91 | 0.05 -0.02 -0.01 | 0.01 0.01 | 2.75 2.71", "Hf2 | -0.44 2.17 2.34 | 0.01 -0.12 -0.11 | 0.00 -0.07 | 2.73 2.49", "Hf3 | -2.59 -0.42 1.89 | 0.03 0.03 -0.01 | -0.03 -0.03 | 2.73 2.64", "O8 | 1.30 3.27 2.64 | -0.03 0.06 0.03 | 0.00 0.00 | -1.37 -1.36", "O9 | -1.51 3.72 3.56 | -0.03 0.01 -0.01 | 0.00 0.00 | -1.41 -1.41"]}, "curves_in_HSE06": {"columns": "x | Q in u½Å | the cell's energy in eV above its own minimum, of Mo_Hf(-2) | of Mo_Hf(-3). Brackets mark a point that the curve leaves out, as one charge's electrons are changing their state there or before it, and a dash one that wasn't obtained.", "points": ["-1.16 | -5.54 | 2.620 | (3.205)", "-0.87 | -4.18 | 1.416 | (1.973)", "-0.60 | -2.86 | 0.624 | (1.172)", "-0.32 | -1.54 | 0.169 | (0.721)", "0.00 | 0.00 | 0.000 | (0.558)", "0.25 | 1.20 | 0.088 | (0.585)", "0.50 | 2.39 | 0.331 | (0.321)", "0.75 | 3.59 | 0.693 | 0.095", "1.00 | 4.78 | 1.082 | 0.000", "1.32 | 6.29 | 1.937 | 0.210", "1.52 | 7.27 | 2.797 | 0.631", "1.74 | 8.34 | 4.082 | 1.431", "1.96 | 9.39 | 5.711 | 2.632"]}, "host_crystal": {"primitive_cell_Å": ["5.1136 0.0000 -0.0068", "0.0000 5.1816 0.0000", "-0.8647 0.0000 5.2237"], "supercell_matrix": [[-1, 2, -1], [1, 2, 1], [2, -1, -1]], "nearest_image_Å": 12.4, "means_over_directions_in_r²SCAN": {"optical_permittivity": 4.55, "static_permittivity": 17.6, "mean_longitudinal_optical_phonon_meV": 83}, "masses_of_one_band_and_valley_in_HSE06": {"electron": {"density_of_states": 1.6, "harmonic_mean": 1.3}, "hole": {"density_of_states": 3.1, "harmonic_mean": 2.7}}}, "notes_on_the_results": {"notes_with_values_in_HSE06_unless_they_name_another_method": ["Mo_Hf(-2) is never the lowest charge (a negative U), by at least 0.11 eV: -1 and -4 are equal at 5.69 eV from the valence band's edge.", "Mo_Hf(-3) is never the lowest charge (a negative U), by at least 0.05 eV: -1 and -4 are equal at 5.69 eV from the valence band's edge.", "In HSE06, DD-r²SCAN and HISS the carrier changes its orbital on the defect between the minima. The curves keep to one orbital, so barriers beyond that change are less sure.", "In HISS and r²SCAN the level lies outside the gap, so one of the two charges would give up its carrier to a band.", "In r²SCAN the two states didn't keep one localised orbital and their own minima along the line, so there are no curves."]}, "run_times": ["HSE06 relaxation and search for lower electronic states in our DFT code, 3 runs (144 atoms): 42 to 75 s each on one H200.", "HSE06 in our DFT code: both charges' relaxations, the points of both curves, and the searches for lower electronic states (144 atoms): 385 s on one H200.", "HSE06 relaxation of the perfect supercell, and band edges in the primitive cell, in our DFT code (144 atoms): 19 s on one H200.", "HSE06 electron–phonon couplings with the band edges in our DFT code (144 atoms): 114 s on one H200.", "DD-r²SCAN in our DFT code: both charges' relaxations, the points of both curves, and the searches for lower electronic states (144 atoms): 509 s on one H200.", "DD-r²SCAN relaxation of the perfect supercell, and band edges in the primitive cell, in our DFT code (144 atoms): 17 s on one H200.", "HISS in our DFT code: both charges' relaxations, the points of both curves, and the searches for lower electronic states (144 atoms): 475 s on one H200.", "HISS relaxation of the perfect supercell, and band edges in the primitive cell, in our DFT code (144 atoms): 49 s on one H200.", "r²SCAN in our DFT code: both charges' relaxations, the points of both curves, and the searches for lower electronic states (144 atoms): 1,496 s on 32 vCPUs (Intel Xeon).", "r²SCAN relaxation of the perfect supercell, and band edges in the primitive cell, in our DFT code (144 atoms): 20 s on 32 vCPUs (AMD EPYC)."]}